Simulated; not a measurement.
{"formula": "SrBiCuOSe2", "space_group": "P2_1/m", "property": "Seebeck coefficient against doping and temperature", "of": {"carriers": "electrons"}, "method": {"name": "Boltzmann equation at a constant relaxation time, on HSE06's bands with spin–orbit coupling, as our own script fitted them to its levels and r²SCAN's", "program": "The DFT code and BoltzTraP2 26.3.1", "known_error": "In our tests on 16 doped crystals with gaps under 1 eV in r²SCAN, it missed 66 measured coefficients by 20 μV/K in the median, and nine in ten by under 70. Our checks add no k-points between the lines that a note describes, so a value can occasionally be off by several times what they show, above all where many bands cross near an edge, as in a supercell."}, "notes": ["Each mass is that of one parabolic band with as many electrons and the same conductivity or Seebeck coefficient.", "While one sign of carrier conducts, the coefficient depends on how the relaxation time changes with energy, and not on its length. The second set of values has scattering in proportion to the density of states, which in doped crystals missed measurements by more, nearly always falling short, and sometimes had the wrong sign.", "The highest power factor is sought among the dopings of 10¹⁷ to 10²¹ per cm³ that give the coefficient the carriers' own sign, and leave the Fermi level within 0.5 eV of the gap.", "Doping only moves the Fermi level in the static crystal's bands, which is crude at 10²¹ per cm³. Phonon drag and polarons are left out, and whether the crystal can be so doped or so heated isn't calculated.", "The remaining notes are on the crystal's structure and ground state.", "r²SCAN puts Cu's and Ag's filled d levels too high, so such a compound's gap is typically 0.6 to 1.1 eV too narrow, and can close.", "With spin–orbit coupling a gap in r²SCAN is usually too narrow, so it needn't be nearer the real one than the gap without."], "caution": "Some of these results are doubtful; see the notes after them.", "structure": {"cell": {"a": 7.664, "b": 4.055, "c": 9.259, "beta": 113.89}, "sites": [["Sr", "2e", 0.1496, 0.25, 0.4122], ["Bi", "2e", 0.6108, 0.25, 0.2031], ["Cu", "2e", 0.8705, 0.25, 0.9679], ["O", "2e", 0.8295, 0.25, 0.4267], ["Se", "2e", 0.131, 0.25, 0.8724], ["Se", "2e", 0.5878, 0.25, 0.71]], "relaxed_in": "r²SCAN", "starting_structure": "a calculated one from the Open Quantum Materials Database"}, "values": {"net_doping_per_cm3": [1e+18, 1e+19, 1e+20, 1e+21], "seebeck_coefficient_microvolt_per_K": {"300 K": [-547, -349, -154, -11], "600 K": [-606, -408, -210, -29], "900 K": [-636, -440, -242, -54]}, "seebeck_coefficient_with_scattering_by_density_of_states_microvolt_per_K": {"300 K": [-531, -334, -141, -17], "600 K": [-589, -391, -193, -17], "900 K": [-619, -422, -223, -27]}, "seebeck_coefficient_by_axis_microvolt_per_K": {"best conducting": {"300 K": [-548, -349, -154, -14], "600 K": [-607, -409, -212, -31], "900 K": [-638, -441, -243, -53]}, "second": {"300 K": [-542, -344, -150, null], "600 K": [-592, -393, -193, null], "900 K": [-608, -422, -223, null]}, "third": {"300 K": [null, null, null, null], "600 K": [null, null, null, null], "900 K": [null, null, null, null]}}, "conductivity_over_relaxation_time_1e18_per_ohm_m_s": {"300 K": [0.047, 0.47, 4.5, 27], "600 K": [0.041, 0.41, 4.0, 24], "900 K": [0.035, 0.35, 3.4, 22]}, "conductivity_over_relaxation_time_by_axis_1e18_per_ohm_m_s": {"best conducting": {"300 K": [0.13, 1.3, 12, 76], "600 K": [0.11, 1.1, 11, 69], "900 K": [0.097, 0.96, 9.3, 61]}, "second": {"300 K": [0.014, 0.14, 1.3, null], "600 K": [0.011, 0.11, 1.0, null], "900 K": [0.0089, 0.087, 0.82, null]}, "third": {"300 K": [null, null, null, null], "600 K": [null, null, null, null], "900 K": [null, null, null, null]}}, "undoped_seebeck_coefficient_microvolt_per_K": {"900 K": null}, "undoped_seebeck_coefficient_with_scattering_by_density_of_states_microvolt_per_K": {"900 K": null}, "undoped_seebeck_coefficient_by_axis_microvolt_per_K": {"best conducting": {"900 K": null}, "second": {"900 K": null}, "third": {"900 K": null}}, "undoped_conductivity_over_relaxation_time_1e18_per_ohm_m_s": {"900 K": null}, "undoped_conductivity_over_relaxation_time_by_axis_1e18_per_ohm_m_s": {"best conducting": {"900 K": 0.0067}, "second": {"900 K": null}, "third": {"900 K": null}}, "undoped_carriers_of_each_sign_per_cm3": {"900 K": 5.7e+16}, "fermi_level_above_the_conduction_band_bottom_eV": {"300 K": [-0.11, -0.05, 0.03, 0.25], "600 K": [-0.26, -0.14, -0.01, 0.24], "900 K": [-0.43, -0.25, -0.06, 0.22]}, "conductivity_mass_in_electron_masses": {"300 K": [0.6, 0.6, 0.62, 1.1], "600 K": [0.68, 0.69, 0.71, 1.2], "900 K": [0.8, 0.8, 0.83, 1.3]}, "seebeck_mass_in_electron_masses": {"300 K": [1.5, 1.5, 1.4, 0.38], "600 K": [1.2, 1.2, 1.1, 0.48], "900 K": [1.0, 1.0, 0.98, 0.61]}, "highest_power_factor_over_relaxation_time_1e10_W_per_m_K2_s": {"300 K": 11, "600 K": 18, "900 K": 22}, "doping_at_that_power_factor_per_cm3": {"300 K": 8e+19, "600 K": 1e+20, "900 K": 2e+20}, "seebeck_coefficient_at_that_power_factor_microvolt_per_K": {"300 K": -173, "600 K": -180, "900 K": -186}, "gap_of_these_bands_eV": 1.4}, "ground_state": {"method": "r²SCAN", "program": "dft", "energy_above_hull_meV_per_atom": 3, "magnetic_order": "none"}, "notes_on_the_results": {"notes": ["The bands are r²SCAN's, corrected by a fit to HSE06's own levels at 48 k-points. Near the edges the fit misses a point that is left out of it by about 8 meV, on average.", "The bands have a gap of 1.40 eV, against a gap of 0.84 eV in r²SCAN with spin–orbit coupling.", "Within 0.3 eV of their bottom, the conduction bands have minima at the zone-boundary point k = (0, 0, 0.5) (one valley). Here k is in the reciprocal axes of the conventional cell. Valleys with a barrier of under 15 meV between them count as one. Where two bands cross, the interpolation can make the crossing look like a valley.", "The sums count the calculated bands' states within 1.2 eV of the band edges, with BoltzTraP2's limit on the Fermi function's argument (fd._FD_XMAX) set to 60. For the second set, our script finds the mean squared velocity at each energy in bins of 0.005 meV, on up to eight randomly shifted k-meshes.", "BoltzTraP2 interpolated the bands from 2,363 k-points that symmetry leaves distinct, and misses further points near the edges by about 4 meV. The crystal's lattice planes lie up to 8.5 Å apart, so each k-point near a band edge was put on a line of 16 across the zone, at right angles to those planes. As a check, the sums were repeated with lines of half as many, and with a Fourier series that is smoother from one line to the next, each time with other random shifts. That changes the given tables of Seebeck coefficients and conductivities by 5% or less, with a coefficient's size taken as at least 86 μV/K and at most 500. Any that it changes by over 5%, or doesn't give, is null, as is an axis's coefficient wherever its conductivity is. So is any mass or power factor that rests on one, or itself changes by over 10%, or whose best doping isn't settled. The values along an axis are null wherever it conducts under 2% as well as the best, since the fit's errors of a few meV can exceed the bands' own dispersion along it.", "The undoped values hang on the gap, and the coefficient above all on the assumption that electrons and holes have the same relaxation time. At 900 K they hold only for a perfect crystal, since a real one's defects can outnumber so few carriers. At 300 and 600 K so few carriers cross the gap that they aren't given.", "The values without an axis are for grains of all orientations side by side. In so low a symmetry the axes are the conductivity's principal ones, which are found anew at each doping and temperature. It can conduct under 5% as well along the second and along the third as it does at best, so the coefficient there is of little use, and a few carriers of the other sign can set it."]}, "run_times": {"this_property": ["r²SCAN+SOC single point with band energies, 8 runs (12 atoms, 36 k-points): from 15 s (bands at 6 k-points) to 35 s (bands at 60 k-points) on 16 vCPUs (AMD EPYC), summing to 3.8 min.", "Gaussian-process model of a hybrid's correction to the bands, 4 runs: 1 to 2 s each on 4 vCPUs (AMD EPYC), summing to 6 s.", "HSE06+SOC single point with band energies, 3 runs (12 atoms, 12 k-points, light settings): from 2.0 min (bands at 12 k-points) to 2.4 min (bands at 18 k-points) on 16 vCPUs (AMD EPYC), summing to 6.4 min.", "r²SCAN+SOC single point with band energies, 23 runs (12 atoms, 36 k-points): from 38 s (bands at 91 k-points) to 2.6 min (bands at 90 k-points) on 16 vCPUs (Intel Xeon), summing to 36 min.", "BoltzTraP2, band interpolation and Boltzmann transport, 3 runs (12 atoms, 8 bands): from 13 s (1,191 irreducible k-points) to 49 s (2,363 irreducible k-points) on 4 vCPUs (AMD EPYC), summing to 83 s.", "BoltzTraP2, band interpolation and search for valleys (12 atoms, 8 bands, 295 irreducible k-points): 4 s on 4 vCPUs (AMD EPYC).", "Together these used 12 vCPU-hours."]}}